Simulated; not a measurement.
{"formula": "MgCd7Te8", "space_group": "F-43m", "property": "refractive index and optical absorption", "method": {"name": "r²SCAN+rVV10 by independent particles, moved to HSE06's gap, without excitons, local fields, phonons or spin–orbit coupling", "program": "dft", "known_error": "In our tests on 54 crystals with direct gaps over 1.2 eV, it missed the refractive index measured below the gap by 3% on average, while Abbe numbers were about a quarter too high, and absorption near the edge was often only half the measured."}, "notes": ["The onsets share the error of HSE06's gap. In our tests on 150 semiconductors to which it gave 1 to 4 eV, HSE06 missed the measured gap by 0.3 eV on average, and was up to about 1 eV too narrow in ionic ones.", "The remaining notes are on the crystal's structure and ground state.", "The gap in r²SCAN+rVV10 is typically 20 to 30% too narrow, by our tests.", "With spin–orbit coupling a gap in r²SCAN+rVV10 is usually too narrow, so it needn't be nearer the real one than the gap without."], "caution": "Some of these results are doubtful; see the notes after them.", "values": {"refractive_index_at_long_wavelengths": 2.62, "electronic_permittivity": 6.86, "refractive_index_at_589_nm": 2.95, "abbe_number": null, "onset_of_direct_absorption_at_1_per_μm_eV": 1.79, "onset_above_band_gap_eV": 0.03, "onset_of_direct_absorption_at_10_per_μm_eV": 2.91, "direct_absorption_at_589_nm_per_μm": 3.8, "efficiency_of_an_ideal_solar_cell_0.5_μm_thick_by_direct_absorption_percent": 26.3}, "structure": {"cell": {"a": 13.013}, "sites": [["Mg", "4a", 0, 0, 0], ["Cd", "4b", 0.5, 0.5, 0.5], ["Cd", "24g", 0.0007, 0.25, 0.25], ["Te", "16e", 0.1236, 0.1236, 0.1236], ["Te", "16e", 0.625, 0.625, 0.625]], "relaxed_in": "r²SCAN+rVV10", "starting_structure": "an ordered model of a disordered alloy, made by putting other elements into a structure from the Materials Project or the Crystallography Open Database and relaxing it with the learned potential PET-OMat"}, "ground_state": {"method": "r²SCAN+rVV10", "program": "dft", "energy_above_hull_meV_per_atom": 1, "magnetic_order": "none"}, "notes_on_the_results": {"notes": ["Every transition is moved up by 0.39 eV, which makes the least direct gap 1.76 eV, as in HSE06. That is also its band gap.", "The transition across r²SCAN+rVV10's least direct gap, at Γ, is allowed: its Kane energy 2|p|²/m is 12.09 eV, as a mean over polarisations. That is summed over the 3 transitions within about 0.03 eV of the lowest.", "Up to 9 eV, the mean ε₂, smoothed, has peaks of 7.9 at 3.6 eV, 18 at 5.1 eV and 9.3 at 6.5 eV.", "Light of 589 nm lies above the direct gap, so the index there is the real part of a complex one, which we haven't tested and which can change fast with the wavelength. The index rises by 0.0944 from 656 to 486 nm, for an Abbe number of 20.7, which doesn't count, since the crystal absorbs at or near those wavelengths.", "Sunlight (AM1.5G) offers 20.8 mA/cm² above the band gap of 1.76 eV, of which a film 500 nm thick on a mirror, with no reflection at its front, absorbs 19.6. With only the radiative loss of a perfect absorber with that gap, a film's efficiency would be 26.3%.", "Spin–orbit coupling, which is left out, narrows the band gap by 0.30 eV, and may move the onsets by as much. The absorption at 589 nm could then be much stronger. A solar cell's efficiency could be far from this one.", "The remaining notes are on the crystal's structure and ground state.", "The ground state's band edges weren't searched for again with spin–orbit coupling, so its gap with that may be too wide."]}, "run_times": {"this_property": ["HSE06 single point with band energies (16 atoms, 3×3×3 k-mesh, bands at 1 k-point): 43 s on 16 vCPUs (AMD EPYC).", "r²SCAN+rVV10 single point with independent-particle optics, 2 runs (16 atoms, 3×3×3 k-mesh): 53 s (1 k-point for the optics, 27 empty bands) and 3.4 min (94 empty bands) on 4 vCPUs.", "Together these used 28 vCPU-minutes."]}}